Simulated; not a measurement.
{"step": "Al(CH3)2Br* → Al(CH3)Br* + CH3*", "face": "Mo(111)", "about": "Part of a network of reactions for the thermal atomic layer deposition of Mo on itself. The slab was cut from the crystal at rev-vdW-DF2's lattice (a = 3.149 Å), and is 9.7 Å thick, with its lowest 50% of atoms held. In rev-vdW-DF2 its surface energy is 8% above that of the lowest face that was tried, (110). In rev-vdW-DF2's tests of this slab with Cl, CO and an adatom, a finer k-mesh than the energies' moved an energy of adsorption by up to 0.03 eV (1.5%), a wider cell (where the site was the same) by 0.010 eV (0.6%), and more held layers by 0.06 eV (3.7%), where the percentages are of those energies' mean size.", "method": "Plane-wave PAW DFT in our DFT code. rev-vdW-DF2 made the structures and vibrations, from starts that learned potentials proposed, and r²SCAN+rVV10, optB88-vdW and RPBE are single points on those structures. optB88-vdW is close kin to rev-vdW-DF2, so their agreement shows little, and RPBE has no dispersion, so it binds large fragments too weakly. A star marks what is adsorbed. Each fragment is alone in its cell on a clean face, where a film that grows is crowded and rough. Energies are electronic, with no zero-point energy unless they say so. The slab is Mo84, with its lowest 42 atoms held, in a cell of 1.20 nm² by 25 Å, with a dipole correction. Its k-mesh is 2×2 shifted for structures and 3×3 shifted for energies, which are extrapolated from a Gaussian smearing of 0.2 eV. Each energy had a search for lower electronic states. rev-vdW-DF2's also tested for a magnet, and the other methods have spin only where it found one. Wavenumbers are with the slab held still, so by the reduced mass the stretch of a bond to one of its atoms is too low, by up to about half where that atom is much the lighter. Reactants and products are each at their lowest found, and apart, from runs that aren't among those timed here. Free molecules and solids were relaxed in rev-vdW-DF2 too, in cells and meshes of their own, and each method has one cutoff for them and the slab. Atoms count as bonded within 1.22 times the sum of their covalent radii plus 0.1 Å, and hollows of different stacking aren't told apart.", "search": "The learned potential PET-MAD began 18 scans and 40 guesses with the bonds half made, and refined the lowest, which it also tried at 24 other places. Another learned potential climbed from 32 copies of the lowest tops. DFT tried 3 of the lowest paths, and a lower one may exist. Moves between sites and conformers are taken to be faster than the step. One calculator jumped between all these structures, which is the likely cause of any warning on its trajectory's energy.", "known_errors": ["Against 15 barriers of small molecules on Ru, Rh, Ir and NiAl, derived from measurements (three are those of functionals that match molecular beams, one of them RPBE), the mean absolute error was 0.41 eV (46% of the mean size) in rev-vdW-DF2, 0.50 (55%) in r²SCAN+rVV10, 0.35 (39%) in optB88-vdW and 0.16 (18%) in RPBE. On average rev-vdW-DF2 put the 7 from the gas 0.56 eV (77%) too low, the 5 splittings on the surface 0.29 eV (31%) too low and the 3 recombinations 0.28 eV (22%) too high. In rev-vdW-DF2, 29 differences between them of over 0.2 eV (0.87 on average) were 58% off, and 86% had the right sign. So rev-vdW-DF2 missed our pass mark (0.2 eV and 25%, with differences under 50% off and 85% right in sign). RPBE met it. Trends between faces are barely tested. No measured case had a halogen, a precursor or a large ligand, or was on Mo or a silicide.", "In all 26 whole reactions that were checked against tabulated enthalpies (of metal halides, carbonyls and RuO₄), all four methods put the way from the gaseous precursor to the film too far uphill, by a mean 1.6 to 1.9 eV a molecule (47% to 57% of the mean size). Their spread doesn't show this error, and how it's shared among the steps is unknown.", "A random 162 steps were searched again on PET-MAD alone, about three times as hard and from another seed. In rev-vdW-DF2 its top was over 0.1 eV lower (about 14% of a typical barrier) in 24, and that much higher in 11. Only 10 of the lower ones were converged saddles that lead to the products, and those were at most 0.5 eV lower.", "As a test of the program alone, VASP made r²SCAN+rVV10 single points on the same structures for 1099 steps of smaller fragments without spin. Its barriers differed from our DFT code's by a mean 0.004 eV (0.6% of their mean size), and by at most 0.03."], "outcome": "The top is a saddle that was converged on DFT's forces, with a negative curvature along its mode. DFT relaxations from its two sides gave the structures before and after it. Those could stop at 0.05 eV/Å, so either may be a shelf and no true minimum.", "top_above_the_reactants_eV": {"rev-vdW-DF2": 0.49, "r²SCAN+rVV10": 0.5, "optB88-vdW": 0.53, "RPBE": 0.58, "range": "0.09 eV, 17% of their mean size (0.04 eV without RPBE)"}, "top_above_the_free_molecule_eV": {"rev-vdW-DF2": -2.87, "r²SCAN+rVV10": -3.36, "optB88-vdW": -2.7, "RPBE": -1.59, "range": "1.77 eV, 67% of their mean size (0.66 eV without RPBE)", "signs": "agree"}, "reaction_energy_eV": {"rev-vdW-DF2": 0.05, "r²SCAN+rVV10": 0.04, "optB88-vdW": 0.07, "RPBE": 0.08, "range": "0.04 eV, of values near zero (0.03 eV without RPBE)", "signs": "agree"}, "rates": {"about": "By transition-state theory, at kT/h over the highest in free energy of the top and the two sides, with no tunnelling, diffusion or count of equivalent paths. Where two fragments meet, a constant is per site, and is to be multiplied by both coverages. The adsorbate's atoms vibrate harmonically on a rigid slab, with imaginary modes and those under 50 cm⁻¹ raised to that, which understates the entropy of what is loosely bound.", "°C": [200, 300, 400], "forward": {"rev-vdW-DF2_zero_point_change_to_the_top_eV": -0.03, "rev-vdW-DF2_prefactor_over_the_top_at_300_°C_per_s": "2.2e+12", "log10_rate_constant_per_s": {"rev-vdW-DF2": [7.4, 8.3, 8.9], "r²SCAN+rVV10": [7.3, 8.2, 8.8], "optB88-vdW": [7.1, 8.0, 8.7], "RPBE": [6.5, 7.5, 8.2], "range": [0.9, 0.8, 0.7], "range_without_RPBE": [0.3, 0.3, 0.2]}}, "backward": {"rev-vdW-DF2_zero_point_change_to_the_top_eV": -0.01, "rev-vdW-DF2_prefactor_over_the_top_at_300_°C_per_s": "2.3e+12", "log10_rate_constant_per_s": {"rev-vdW-DF2": [7.7, 8.5, 9.1], "r²SCAN+rVV10": [7.5, 8.4, 9.0], "optB88-vdW": [7.5, 8.4, 9.0], "RPBE": [7.1, 8.0, 8.7], "range": [0.6, 0.5, 0.4], "range_without_RPBE": [0.2, 0.1, 0.1]}}, "from_the_gas": {"about": "Of an ideal gas that is trapped at every collision, and then either leaves or takes this step, on 15 sites a nm².", "collisions_per_site_and_s_at_10_Pa": [6900.0, 6300.0, 5800.0], "log10_chance_per_collision": {"rev-vdW-DF2": [0.0, 0.0, 0.0], "r²SCAN+rVV10": [0.0, 0.0, 0.0], "optB88-vdW": [0.0, 0.0, 0.0], "RPBE": [0.0, 0.0, 0.0], "range": [0.0, 0.0, 0.0], "range_without_RPBE": [0.0, 0.0, 0.0]}}}, "in_rev-vdW-DF2": {"apart": {"Al(CH3)2Br*": "Al to 7 Mo; Br to 1 Mo; C to 1 Mo (×2)", "Al(CH3)Br*": "Al to 7 Mo; Br to 1 Mo; C to 1 Mo", "CH3*": "C to 3 Mo"}, "along_the_path": {"before": {"eV_against_the_top_on_the_structures_mesh": -0.49, "parting_Al1–C7_Å": 2.19, "bonded": "Al to 7 Mo; Br to 1 Mo; C to 1 Mo (×2)"}, "top": {"eV_against_the_top_on_the_structures_mesh": 0.0, "parting_Al1–C7_Å": 2.7, "bonded": "Al to 7 Mo; Br to 1 Mo; C to 1 Mo; C to 2 Mo"}, "after": {"eV_against_the_top_on_the_structures_mesh": -0.01, "parting_Al1–C7_Å": 3.03, "bonded": "Al to 7 Mo; Br to 1 Mo; C to 1 Mo; C to 2 Mo"}}, "at_the_top": {"bonds_to_the_slab_Å": {"Al1–Mo(s)": [2.61, 2.66, 2.86, 2.86, 3.03, 3.03, 3.19], "Br2–Mo(s)": [2.67], "C3–Mo(s)": [2.28], "C7–Mo(s)": [2.28, 2.54]}, "own_bonds_Å": {"Al1–Br2": 2.53, "Al1–C3": 2.19}, "bader_charge_e": -0.49, "bader_charges_e": {"Al1": 1.38, "Br2": -0.69, "C3": -0.7, "C7": -0.52}, "work_function_eV": {"clean": 4.27, "with_it": 4.08}, "d_band_centre_of_the_bonded_atoms_when_clean_eV": -0.17, "largest_move_of_a_slab_atom_Å": 0.15, "wavenumbers_cm-1": "28i 39 68 126 155 166 198 229 236 277 304 323 364 400 485 505 555 607 1152 1166 1282 1355 1363 1383 2542 2842 2884 2923 2963 2978", "structure_Å": "Al1 0.00 0.00 1.05; Br2 1.95 -0.04 2.65; C3 -1.20 -1.35 2.30; H4 -2.31 -1.34 2.36; H5 -0.82 -2.38 2.46; H6 -0.86 -0.77 3.17; C7 -2.07 1.61 1.69; H8 -1.67 1.21 2.63; H9 -3.01 0.98 1.52; H10 -2.45 2.63 1.89; Mo(s) 0.06 0.12 -1.55; Mo(s) 0.91 -2.29 -0.71; Mo(s) 1.73 2.05 -0.68; Mo(s) -2.46 0.61 -0.62; Mo(s) -1.61 -1.90 0.12; Mo(s) 2.67 -0.39 0.10; Mo(s) -0.80 2.57 0.06"}}, "notes": ["No barrier was sought between the gas and its adsorbed state."], "run_times": ["a search for a fragment's poses with the learned potential PET-MAD (94 atoms): 542 s on 16 vCPUs (AMD EPYC).", "a search for a step's saddles with the learned potential PET-MAD (94 atoms): 1,394 s on 16 vCPUs (Intel Xeon).", "rev-vdW-DF2 search for a saddle and its ends in our DFT code, with the learned potential PET-MAD choosing the steps, 2 runs (94 atoms): 812 to 1,341 s each on 16 vCPUs (AMD EPYC, Intel Xeon).", "rev-vdW-DF2 relaxation of a slab in our DFT code (84 atoms): 71 s on 16 vCPUs (Intel Xeon).", "rev-vdW-DF2 single point on a slab in our DFT code, with a search for lower electronic states, 3 runs (84 to 94 atoms): 55 to 929 s each on 16 vCPUs (AMD EPYC, Intel Xeon).", "r²SCAN+rVV10 single point on a slab in our DFT code, with a search for lower electronic states, 2 runs (84 to 94 atoms): 183 to 597 s each on 16 vCPUs (AMD EPYC, Intel Xeon).", "optB88-vdW single point on a slab in our DFT code, with a search for lower electronic states, 2 runs (84 to 94 atoms): 81 to 92 s each on 16 vCPUs (AMD EPYC, Intel Xeon).", "RPBE single point on a slab in our DFT code, with a search for lower electronic states, 2 runs (84 to 94 atoms): 73 to 168 s each on 16 vCPUs (AMD EPYC, Intel Xeon).", "searches for saddles and their ends with a learned potential, and not DFT (94 atoms): 35 s on one shared H100.", "rev-vdW-DF2 force constants of an adsorbate by finite differences in our DFT code, 2 runs (94 atoms): 616 to 1,335 s each on 16 vCPUs (Intel Xeon)."]}